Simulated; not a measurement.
{"formula": "LuFe2O4", "space_group": "Pm", "property": "Bader charges", "method": {"name": "r²SCAN+U (U = 2.5 eV on Fe), with Bader's analysis of the density", "program": "our DFT code", "known_error": "In our tests on over 100 crystals, our DFT code's and VASP's mean charges of an element differed by 0.01 e in the median, and by about 0.3 e at most, in perchlorates, where our DFT code's match a calculation with all the electrons."}, "notes": ["Sites are numbered by element in the order of the structure's list, and are given only where an element's atoms differ by 0.05 e or more.", "A Bader charge is not an oxidation state: in a salt it's usually smaller, and in an alloy it also counts how the atoms share the space.", "Our own script averages the atoms' charges, and gives any maximum of the density on a bond between two like atoms of a non-metal or metalloid to those atoms.", "The remaining notes are on the crystal's structure and ground state.", "In our tests on oxides, the gap in r²SCAN with a U missed measured ones by 0.5 eV on average, and was about as often too wide as too narrow.", "r²SCAN+U can choose the wrong magnetic order, or give one to a crystal that really has none."], "caution": "The crystal's structure or ground state is in some doubt; see the notes after the results.", "structure": {"cell": {"a": 5.82, "b": 3.249, "c": 8.389, "beta": 100.3}, "sites": [["Lu", "1a", 0, 0, 0], ["Lu", "1b", 0.4623, 0.5, 0.8685], ["Fe", "1a", 0.123, 0, 0.5658], ["Fe", "1a", 0.6607, 0, 0.5723], ["Fe", "1b", 0.3322, 0.5, 0.3062], ["Fe", "1b", 0.7997, 0.5, 0.293], ["O", "1a", 0.0861, 0, 0.313], ["O", "1a", 0.2049, 0, 0.8014], ["O", "1a", 0.5611, 0, 0.3299], ["O", "1a", 0.6895, 0, 0.7999], ["O", "1b", 0.2609, 0.5, 0.0732], ["O", "1b", 0.3939, 0.5, 0.5581], ["O", "1b", 0.7742, 0.5, 0.0631], ["O", "1b", 0.8711, 0.5, 0.539]], "relaxed_in": "r²SCAN+U (U = 2.5 eV on Fe)", "starting_structure": "a calculated one from the Open Quantum Materials Database"}, "values": {"mean_charges_e": {"Lu": 2.18, "Fe": 1.66, "O": -1.37}, "charges_of_unlike_sites_e": {"Fe1": 1.52, "Fe2": 1.79, "Fe3": 1.82, "Fe4": 1.49, "O1": -1.39, "O2": -1.4, "O3": -1.33, "O4": -1.37, "O5": -1.37, "O6": -1.39, "O7": -1.39, "O8": -1.34}, "mean_basin_volumes_Å3": {"Lu": 11.6, "Fe": 8.5, "O": 12.4}}, "ground_state": {"method": "r²SCAN+U", "program": "our DFT code", "energy_above_hull_meV_per_atom": 27, "magnetic_order": "antiferromagnetic"}, "notes_on_the_results": {"notes": ["The remaining notes are on the crystal's structure and ground state.", "Another structure of this formula, one from the Materials Project in space group P-1, lies 7 meV per atom below the crystal.", "The lowest calculated mixture of competing phases rests on the fitted energy of Fe, with which that metal's compounds are usually off by 0.1 eV for each of its atoms, and seldom by over 0.3. Alloys and other metal-rich compounds of Fe are left out in r²SCAN+U, and one of them might lower the mixture.", "In its magnetic order, a distortion shifts atoms by up to 0.02 Å, which is averaged out in the structure that is given."]}, "run_times": {"this_property": ["Our DFT code, r²SCAN+U single point with Bader charges (28 atoms, 126 k-points, spin-polarised): 1.9 min on 16 vCPUs (AMD EPYC)."]}}